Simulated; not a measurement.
{"what": "the Si 2p and O 1s XPS lines at a defect", "defect": "Si in place of Zr", "place": "3.5 Å from the electrode's outer plane at interface 1, in the orthorhombic Hf₀.₅Zr₀.₅O₂", "stack": "orthorhombic Hf₀.₅Zr₀.₅O₂ between W(001) electrodes with 6.0 more O per nm²", "series": ["XPS lines: Impurities in place of the oxide's cation at interface 1, in a stack of orthorhombic Hf₀.₅Zr₀.₅O₂ between W(001) electrodes with 6.0 more O per nm², by the element", "XPS lines: Si in place of the oxide's cation at the interface, for orthorhombic Hf₀.₅Zr₀.₅O₂ between electrodes, by the electrode"], "model": "The clean cell has 274 atoms and an area of 133 Å², with sides of 11.4 and 11.7 Å. It repeats the electrode and the oxide with no vacuum, so it's a shorted capacitor with two interfaces, whose outer planes of metal are 18.6 Å apart. The electrode is 6 atomic planes of bcc W(001). It's strained by +3.0% and −1.2% in the plane, to fit the oxide, which has r²SCAN's lattice. The oxide has 8 O atoms beyond its formula for each interface. Its interior is polarised across the layers, from interface 2 towards interface 1, and its planes of Hf and Zr alternate. From interface 1 to 2, its planes of 10 cations have 18, 20, 20, 20, 20, 20 and 18 O atoms before, between and after them. The learned potential PET-MAD annealed its faces from 2200 K, with springs that kept the electrode whole and the layers from mixing. r²SCAN took the lowest of 3 such stacks, tried 14 local disturbances on it (none of the last round lowered it by over 0.06 eV), and relaxed its atoms and period. It is one model, and a real interface has many structures. ", "method": "XPS binding energies by ΔSCF in VASP 6.6.1, with plane waves to 420 eV and PAW potentials, in the meta-GGA r²SCAN, the meta-GGA LAK and the GGA PBEsol, each self-consistent. A binding energy is the total energy with one core electron taken from one atom, less the ground state's, with the atoms held. The valence electrons relax about the hole. The hole is spherical and has no spin, and the other core electrons are frozen, so there are no multiplets, spin–orbit splittings, satellites or widths. The structures were relaxed beforehand in our DFT code's r²SCAN. The runs have the one k-point (¼, ¼, 0), 0.2 eV of Gaussian smearing and no spin. The electron goes to the Fermi level, so the cell stays neutral. The hole's periodic images are removed by this study's own model of a Gaussian charge between grounded plates, with the oxide's calculated optical permittivity. The metal's electrons screen the hole, partly on its own atom, whose gain is counted in the bands within about 1 eV of the Fermi level. Holes are made only in the metal and within about 5.5 Å of it, since in so small a cell a further one and its images can pull the oxide's conduction band down to the Fermi level. The defect has the lowest form that a search found near its site, from starts that were built by rule or proposed by learned potentials. It's named as it was built, and its bonds show what it became. Only a few of the added and near atoms have a hole. Most near ones were picked for a bond to an added atom or for the largest change of their potential in our DFT code, so they aren't typical. The Fermi level sets its charge. Its own images are removed by that model too, with the static permittivity and a charge that is fitted to the far atoms' levels. The PAW files are Hf_sv_GW, O, Si_GW, W_sv_GW and Zr_sv. Where mixing didn't settle, a run went on by direct minimisation, and any error from FEXCP is that first try's.", "known_errors": "Against measurements, this study's HSE06 values (r²SCAN's at metals) were off on average by 0.32 eV (28.4%) in 55 shifts of atoms at interfaces or defects (with the right sign in 50 of the 51 of 0.3 eV or more), 0.33 eV (12.1%) in 16 shifts between layers (with the right sign in 16 of the 16 of 0.3 eV or more) and 0.42 eV (42% of a typical shift of 1 eV) in 38 lines counted from another element's or from a metal's Fermi level. Our marks are 25% with nine right signs in ten for each of the first two groups, and 0.5 eV for the third. By those, the first misses. Without GeO₂'s values, whose miss led us to change Ge's PAW file, the first group was 0.29 eV (26.6%) off, and the first misses. 49 more measured values have no calculated one. A measured peak's assignment to a bonding is itself often inferred, and some were measured on another shell, as Ga's and Ge's 3d. Of the shifts in the first two groups, Si's 36 were 0.20 eV (10.8%) off; O's 12 were 0.50 eV (32.1%) off. As a test of the frozen core, HSE06's shifts between gas molecules were set against all-electron ΔSCF in PySCF: Si 2p was, on average over 5 shifts, 0.26 eV (12%) too large; O 1s was, on average over 15 shifts, 0.02 eV (1%) off. The oxide's binding energies include this model's interface dipole, and are probably too high: against 18 measurements, such stacks' barriers for electrons in our DFT code's HSE06 were 0.8 eV off on average (25%) with oxidised interfaces and 1.3 eV (42%) with stoichiometric ones, mostly too low. In r²SCAN, in two stacks on Ru, a 4 × 4 mesh of k-points lowered the metal's line by 0.12 to 0.13 eV, which can be most of a metal atom's shift, and six of the oxide's by up to 0.06 eV (6% of a shift of 1 eV). In four stacks, twice the area moved eight of the oxide's lines by −0.07 to +0.12 eV. It raised most those whose hole draws part of an electron into the oxide, as happens where the barrier is low. ", "notes": ["With the defect, Si275 lies 1.3 Å from the site of Zr93, on which it was put."], "conventions": "A shift is positive where the binding energy is higher, and counts from a layer's mean line in the clean stack: O 1s from that of the orthorhombic Hf₀.₅Zr₀.₅O₂. A mean line is that of the layer's regular inner atoms, with their mean initial state and the mean screening of up to three of them. In the oxide they are those 3 to 5.5 Å from the metal, which screens them more than it would a thick film, and so unevenly that this zero is uncertain by a few tenths of an eV. A shift's initial-state part is that of the core's Kohn–Sham level in the ground state, and its final-state part is the rest, which comes from how the hole is screened. Each binding energy is calculated as a difference from the same line in a gas, and put on an absolute scale by the measured Si 2p at 107.3 eV in SiH₄ (as given in Ozaki, arXiv:1607.05544, 2016) and O 1s at 539.9 eV in H₂O (as given in Huang, J. Chem. Theory Comput., 20, 7990, 2024). A shift uses no measured value. Bader charges are our DFT code's, in r²SCAN, without the hole. Atoms keep their numbers in the clean stack. A depth counts from the plane that divides two layers, which an interface's own atoms can lie on either side of. Added atoms follow the last. A change is an atom's binding energy with the defect, less its own in the clean stack. Places in Å count from the defect's centre, with z across the layers.", "mean_lines_of_the_clean_stack": [{"line": "O 1s", "layer": "orthorhombic Hf₀.₅Zr₀.₅O₂", "inner_atoms": 40, "of_which_a_hole_counts_in_the_mean": 3, "shift_eV": "the zero", "O 1s binding energy from the Fermi level, eV": {"r²SCAN": 530.7, "LAK": 530.65, "PBEsol": 530.83}, "standard_deviation_of_their_initial_state_shifts_in_PBEsol_eV": 0.27, "part of the line that is screening by the other layers, in the continuum model, eV": -0.27}], "the_same_atoms_in_the_clean_stack": [{"atom": "O113", "place": "4.3 Å into the orthorhombic Hf₀.₅Zr₀.₅O₂ from the electrode's outer plane at interface 1", "bonds_angstrom": {"Hf122": 2.211, "Zr94": 2.232, "Hf125": 2.3, "Zr93": 2.302}, "bader_charge": -1.4, "O 1s shift, eV": {"r²SCAN": 0.17, "LAK": 0.19, "PBEsol": 0.12}, "parts_of_PBEsol's_shift_eV": {"initial_state": 0.27, "final_state": -0.15}, "O 1s binding energy from the Fermi level, eV": {"r²SCAN": 530.88, "LAK": 530.84, "PBEsol": 530.95}, "its_gain_of_electrons_with_the_hole_in_r²SCAN": 0.0}, {"atom": "O112", "place": "4.6 Å into the orthorhombic Hf₀.₅Zr₀.₅O₂ from the electrode's outer plane at interface 1", "bonds_angstrom": {"Hf123": 2.036, "Hf122": 2.093, "Zr92": 2.168}, "bond_angles_degrees": [108, 124, 127], "bader_charge": -1.36, "O 1s shift, eV": {"r²SCAN": 0.05, "LAK": 0.07, "PBEsol": -0.01}, "parts_of_PBEsol's_shift_eV": {"initial_state": -0.04, "final_state": 0.03}, "O 1s binding energy from the Fermi level, eV": {"r²SCAN": 530.75, "LAK": 530.72, "PBEsol": 530.82}, "its_gain_of_electrons_with_the_hole_in_r²SCAN": 0.0}], "with_the_defect": [{"place": "3.5 Å into the orthorhombic Hf₀.₅Zr₀.₅O₂ from the electrode's outer plane at interface 1", "new_bonds_angstrom": {"O81–Si275": 1.6, "O101–Si275": 1.64, "O112–Si275": 1.7, "O113–Si275": 1.65}, "broken_bonds_angstrom": {"W74–W78": 3.7}, "atoms_with_a_hole": [{"atom": "Si275", "which": "added", "place": "3.5 Å into the orthorhombic Hf₀.₅Zr₀.₅O₂ from the electrode's outer plane at interface 1", "bonds_angstrom": {"O81": 1.599, "O101": 1.635, "O113": 1.646, "O112": 1.697}, "bader_charge": 3.3, "Si 2p binding energy from the Fermi level, eV": {"r²SCAN": 103.36, "LAK": 103.54, "PBEsol": 103.07}, "its_gain_of_electrons_with_the_hole_in_r²SCAN": 0.06}, {"atom": "O113", "which": "bonded to the added Si", "place": "4.1 Å into the orthorhombic Hf₀.₅Zr₀.₅O₂ from the electrode's outer plane at interface 1", "bonds_angstrom": {"Si275": 1.646, "Hf122": 2.355, "Zr94": 2.404, "Hf125": 2.544}, "bader_charge": -1.58, "O 1s shift, eV": {"r²SCAN": 1.69, "LAK": 1.8, "PBEsol": 1.51}, "parts_of_PBEsol's_shift_eV": {"initial_state": 1.12, "final_state": 0.39}, "O 1s binding energy from the Fermi level, eV": {"r²SCAN": 532.4, "LAK": 532.45, "PBEsol": 532.35}, "its_gain_of_electrons_with_the_hole_in_r²SCAN": 0.0, "change_eV": {"r²SCAN": 1.52, "LAK": 1.61, "PBEsol": 1.39}, "parts_of_PBEsol's_change_eV": {"initial_state": 0.85, "final_state": 0.54}}, {"atom": "O112", "which": "bonded to the added Si", "place": "4.4 Å into the orthorhombic Hf₀.₅Zr₀.₅O₂ from the electrode's outer plane at interface 1", "bonds_angstrom": {"Si275": 1.697, "Hf123": 2.186, "Hf122": 2.278, "Zr92": 2.326}, "bader_charge": -1.56, "O 1s shift, eV": {"r²SCAN": 1.8, "LAK": 1.89, "PBEsol": 1.63}, "parts_of_PBEsol's_shift_eV": {"initial_state": 1.14, "final_state": 0.49}, "O 1s binding energy from the Fermi level, eV": {"r²SCAN": 532.51, "LAK": 532.54, "PBEsol": 532.47}, "its_gain_of_electrons_with_the_hole_in_r²SCAN": 0.0, "change_eV": {"r²SCAN": 1.76, "LAK": 1.82, "PBEsol": 1.64}, "parts_of_PBEsol's_change_eV": {"initial_state": 1.18, "final_state": 0.46}}], "near_atoms_angstrom": {"Si275": [0.0, 0.0, 0.0], "O81": [-0.61, -0.26, -1.45], "O101": [1.09, -1.1, 0.53], "O113": [0.11, 1.52, 0.62], "O112": [-1.33, -0.5, 0.93], "O107": [2.77, 0.99, 0.7], "Zr92": [-2.8, -0.77, -0.85], "Hf122": [-1.87, 1.5, 1.89], "Hf123": [-0.53, -2.21, 2.04], "O266": [0.9, -2.19, -2.07], "O84": [0.48, 2.46, -2.1], "Hf127": [2.86, -0.78, 1.88], "O260": [-2.86, 1.08, -1.77], "O132": [1.01, -1.34, 3.12], "O88": [2.75, 0.86, -2.11], "W66": [0.1, -1.06, -3.42], "Zr96": [1.76, -3.11, -0.42]}, "PBEsol's initial-state changes of the near atoms' lines, with no hole, eV": {"O81 1s": 0.43, "O101 1s": 0.89, "O113 1s": 0.85, "O112 1s": 1.18, "O107 1s": -0.39, "Zr92 3d": 0.21, "Hf122 4f": 0.25, "Hf123 4f": 0.31, "O266 1s": -0.09, "O84 1s": -0.09, "Hf127 4f": 0.13, "O260 1s": 0.11, "O132 1s": 0.14, "O88 1s": -0.47, "W66 4f": 0.2, "Zr96 3d": 0.15}}], "agreement_of_the_functionals_on_the_changes": {"margin": 0.1, "all methods": {"on_each_atom's_sign": {"agree": 2, "disagree": 0}, "on_each_pair's_order": {"agree": 1, "disagree": 0}}, "LAK against r²SCAN": {"on_each_atom's_sign": {"agree": 2, "disagree": 0}, "on_each_pair's_order": {"agree": 1, "disagree": 0}, "mean_difference": 0.075, "mean_absolute_difference_as_percent_of_the_mean_size": 4.6, "mean_absolute_difference_in_changes_between_atoms_as_percent_of_their_mean_size": 12.5}, "PBEsol against r²SCAN": {"on_each_atom's_sign": {"agree": 2, "disagree": 0}, "on_each_pair's_order": {"agree": 1, "disagree": 0}, "mean_difference": -0.125, "mean_absolute_difference_as_percent_of_the_mean_size": 7.6, "mean_absolute_difference_in_changes_between_atoms_as_percent_of_their_mean_size": 4.2}}, "median minutes for one hole on 32 CPUs, with each functional starting from the last one's orbitals": {"PBEsol": 14.8, "r²SCAN": 11.8, "LAK": 11.6}, "run_times": ["single points of the ground state in VASP, in PBEsol, then r²SCAN, then LAK, 2 runs (274 atoms): 2,049 to 2,642 s each on 32 vCPUs (AMD EPYC).", "single points with a core hole in VASP, in PBEsol, then r²SCAN, then LAK, 8 runs (274 atoms): 1,632 to 4,097 s each on 32 vCPUs (AMD EPYC, Intel Xeon)."]}